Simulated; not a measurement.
{"property": "capture of carriers at a defect's level", "host": "diamond", "formula": "C", "space_group": "Fd-3m", "defect": "Cu on a site of C", "symbol": "Cu_C", "level": "(-1/-2)", "series": ["Capture at the levels of Cu_C in diamond", "Capture at the (-1/-2) level of Cu_C in diamond, alone and with a neighbouring defect", "Capture at the (-1/-2) level of defects on a site of C in diamond", "Capture at the (-1/-2) level of Cu on a group-IV site, in several hosts"], "method": "Every value is calculated by DFT, and not measured, in our plane-wave PAW DFT code. Each is under its method's name: the screened hybrid HSE06; DD-r²SCAN, which is r²SCAN with a share of 1/ε∞ = 0.173 of unscreened exact exchange; the middle-range hybrid HISS; or plain r²SCAN, whose gap is too narrow. The cell has 216 sites, on r²SCAN's lattice, with a shifted 2×2×2 k-mesh and smooth cutoffs centred on 390 eV (HSE06 and HISS) and 450 eV (DD-r²SCAN and r²SCAN). Each charge's start came from a search of many sites, shapes and spins in r²SCAN and HSE06. HSE06 relaxed those starts. To find two states that a downhill path joins, one charge's structure is then given the other charge and relaxed. Each method relaxed both states at those spins, and followed each along the line through the minima, with closed shells kept unpolarised. Lower electronic states were searched for at both minima's structures, and not at the other points. The points take a looser SCF tolerance than the default, which moved a test's energy by under 0.2 meV. Where the carrier leaves its orbital on the defect, the difference of the two curves is extended as a straight line. Levels have Kumagai and Oba's correction (Phys. Rev. B 89, 195205), and count from that method's own band edges. Cross-sections follow Alkauskas, Yan and Van de Walle (Phys. Rev. B 90, 075202), on each method's anharmonic curves. All take HSE06's electron–phonon coupling with the bands within 26 meV of the edge, uncorrected for the cell's charge, and a point charge's Sommerfeld factor at HSE06's harmonic mean mass. That analysis is by our own code. There is no spin–orbit coupling, dispersion term, vibrational entropy or narrowing of the gap by vibrations.", "lab_check": {"result": "This kind missed most of the marks that were set before it was compared with measurements. Only its levels passed. The figures are HSE06's, mostly for Si, Ge and GaN, and no gate oxide or silicon nitride was checked.", "levels": "Passed in HSE06 and DD-r²SCAN, and missed in the other two. 55 of 57 were found, and missed by 0.13 eV on average (10% of the gap), and by up to 0.67. DD-r²SCAN's missed by 0.13, HISS's by 0.18 and r²SCAN's by 0.28. Differences within a host missed by 0.14 eV, which is 90% of their mean size, though those over 0.2 eV had the right sign in 93% of pairs. The only three in oxides (Ga₂O₃ and ZnO) were all about 0.4 eV too shallow (34 to 71% of their depth). HSE06's gaps of GaN and AlN are 8% too narrow, and the other hybrids' 5 to 16% too wide. Oxides' gaps may be further off.", "relaxation_energies": "Missed. 20 were too large by 0.17 eV on average (53% of the measured mean), as an offset and not a factor, and the other hybrids' were larger still. In GaN about 0.07 eV of that comes from how the measured ones are defined. Changes within a host were good to 28%, and those over 0.1 eV had the right sign in 96% of pairs. Ten phonon energies were 37% too low, largely as they leave out the ions beyond the cell.", "light": "Missed. All 16 energies were too low, by 0.45 eV on average (17%; DD-r²SCAN's missed by 12% and HISS's by 11%) and by up to 1.3 in ZnO, though changes over 0.2 eV within a host all had the right sign. Ten widths in GaN were within 11% on average, but their order was unreliable.", "cross_sections": "Missed badly. 30 of 44 got a value. The 16 that release under three times their relaxation energy were off by a median factor of 10, and by up to 10⁵. The other 14 were off by a median factor of about 6,000, and by up to 10¹⁰ or more, nearly all too low, as were all 7 at attractive centres.", "barriers": "Missed. The cross-sections' own had a value for only 11, which missed by 0.02 eV on average, or as much as their size. Of the 16 classical barriers on the curves, 8 were under 0.1 eV, and the rest were 0.12 to 2.3 eV. So a high barrier or a small cross-section here doesn't show that the real capture is slow."}, "known_error": "A random sample, of 69 levels of 25 defects, was repeated in HSE06 in a cell about twice as large, at one k-point. In gaps over 2 eV the levels moved by 0.3% of the gap on average, the relaxation energies by 1.5% of their mean and the barriers by 5% of theirs. In narrower gaps those were 1.3%, 7% and 27%, the last mostly in a few cases. Cross-sections typically moved under twofold, but at worst by over 10⁵ (in Ge). By the later, fuller set of those repeats, about one in nine distances between the minima, and one in seven Huang–Rhys factors, moved by 10% or more. Searching 26 crossings in all coordinates changed their barriers by about 20% of their mean, and lowered 5 by over 0.1 eV. In a small cell, VASP's HSE06 repeated 172 sums of the two relaxation energies to 0.3% of their mean in the wider gaps, and to 0.5% in the narrower. In one more it ended in another electronic state, and was 55% higher. A barrier that rests on an extended curve is rough. Searching 47 defects again, with three times the random moves, found a state that was over 0.1 eV lower at 5 of their 154 stable charges (3%), all in oxides.", "definitions": "Q is the mass-weighted distance along the straight line from the higher charge's minimum (x = 0) to the lower's (x = 1). A charge's relaxation energy is its energy at the other's structure above its own minimum. Its phonon energy is from the cell's curvature along Q about that minimum, and its Huang–Rhys factor counts the phonons in its relaxation. A barrier on the curves is the least classical energy at which the two states meet, with the carrier at its band's edge. Tunnelling or a crossing off the line can make a real activation energy far lower, and a repulsive centre's field adds to it. Marcus's is (released − λ)²/4λ, for the mean relaxation energy λ, where the two are within twofold. A capture is inverted if it releases more than the final charge's relaxation energy. Light's energies are vertical ones, between the level and that band's edge. They're given where they lie in the gap and both charges keep the carrier on the defect, and don't show that it glows. A width is at half height, for a Gaussian. It takes one vibration along the line for all those in the cell, and so is narrower than they would give wherever soft and stiff ones both take part. A cross-section is for direct capture by many phonons alone, into one final structure, and is the coefficient over √(3kT/m), with the density-of-states mass. It leaves out capture through excited or hydrogen-like states, other vibrations, Auger capture and light, so a real one can be far larger. The carrier is taken to be in its band, though many oxides trap holes by themselves. A host's atom between the sites, with an empty site beside it, has sometimes just swung aside by about 1 Å, with its bonds whole. A small v is a vacancy.", "notes_with_values_in_HSE06_unless_they_name_another_method": ["Some of these results are doubtful; see the notes after them."], "band_gap_eV": {"HSE06": 5.29, "DD-r²SCAN": 5.59, "HISS": 6.02, "r²SCAN": 4.36}, "level_above_valence_band_eV": {"HSE06": 4.0, "DD-r²SCAN": 4.16, "HISS": 4.36, "r²SCAN": 3.56}, "distance_between_the_minima_u½Å": {"HSE06": 0.74, "DD-r²SCAN": 0.75, "HISS": 0.73, "r²SCAN": 0.73}, "longest_move_of_an_atom_Å": {"HSE06": 0.07, "DD-r²SCAN": 0.07, "HISS": 0.07, "r²SCAN": 0.07}, "states": [{"charge": -1, "net_spin_μB": 2, "structure_in_HSE06": "One Cu lies on a 4-fold site of C, with 8 C at 1.76 to 2.49 Å.", "relaxation_energy_eV": {"HSE06": 0.15, "DD-r²SCAN": 0.16, "HISS": 0.16, "r²SCAN": 0.14}, "phonon_energy_meV": {"HSE06": 48, "DD-r²SCAN": 48, "HISS": 49, "r²SCAN": 48}, "Huang_Rhys_factor": {"HSE06": 3.2, "DD-r²SCAN": 3.2, "HISS": 3.2, "r²SCAN": 3.0}}, {"charge": -2, "net_spin_μB": 1, "structure_in_HSE06": "One Cu lies on a 4-fold site of C, with 7 C at 1.78 to 2.49 Å.", "relaxation_energy_eV": {"HSE06": 0.14, "DD-r²SCAN": 0.16, "HISS": 0.16, "r²SCAN": 0.13}, "phonon_energy_meV": {"HSE06": 50, "DD-r²SCAN": 50, "HISS": 52, "r²SCAN": 49}, "Huang_Rhys_factor": {"HSE06": 2.8, "DD-r²SCAN": 3.2, "HISS": 3.2, "r²SCAN": 2.7}}], "electron_capture": {"reaction": "Cu_C(-1) + e⁻ → Cu_C(-2)", "centre": "repulsive", "energy_released_eV": {"HSE06": 1.29, "DD-r²SCAN": 1.42, "HISS": 1.66, "r²SCAN": 0.8}, "barrier_rests_on_an_extended_curve_in": "HSE06, DD-r²SCAN, HISS and r²SCAN", "barrier_on_the_curves_eV": {"DD-r²SCAN": "over 2.5", "HISS": "over 2.5"}, "Marcus's_barrier_eV": {"HSE06": 2.26, "DD-r²SCAN": "over 2.5", "HISS": "over 2.5", "r²SCAN": 0.81}, "emitted_light_eV": {"HSE06": 1.15, "DD-r²SCAN": 1.26, "HISS": 1.5, "r²SCAN": 0.67}, "its_width_at_0_K_eV": {"DD-r²SCAN": 0.2, "HISS": 0.18}, "absorbed_light_that_frees_the_carrier_eV": {"HSE06": 1.45, "DD-r²SCAN": 1.58, "HISS": 1.82, "r²SCAN": 0.95}, "doubts_on_the_cross_section": "In HSE06 the capture releases over three times its relaxation energy, where one vibration gives far too little, and other routes usually take over. The coupling is that of one of several orbitals of nearly the same energy, so the carrier's own may differ.", "direct_multiphonon_cross_section_at_300_K_cm²": {"HSE06": "under 1e-24", "DD-r²SCAN": "under 1e-24", "HISS": "under 1e-24", "r²SCAN": 7.7e-24}, "in_HSE06": {"coupling_eV_per_u½Å": 0.025, "coupling_taken_at": "Cu_C(-2)", "Sommerfeld_factor_at_300_K": 0.00065}}, "hole_capture": {"reaction": "Cu_C(-2) + h⁺ → Cu_C(-1)", "centre": "attractive", "energy_released_eV": {"HSE06": 4.0, "DD-r²SCAN": 4.16, "HISS": 4.36, "r²SCAN": 3.56}, "barrier_rests_on_an_extended_curve_in": "HSE06, DD-r²SCAN, HISS and r²SCAN", "barrier_on_the_curves_eV": {"HSE06": "over 2.5", "DD-r²SCAN": "over 2.5", "HISS": "over 2.5", "r²SCAN": "over 2.5"}, "Marcus's_barrier_eV": {"HSE06": "over 2.5", "DD-r²SCAN": "over 2.5", "HISS": "over 2.5", "r²SCAN": "over 2.5"}, "emitted_light_eV": {"HSE06": 3.85, "DD-r²SCAN": 4.01, "HISS": 4.2, "r²SCAN": 3.41}, "its_width_at_0_K_eV": {"HSE06": 0.2, "DD-r²SCAN": 0.2, "HISS": 0.2, "r²SCAN": 0.19}, "absorbed_light_that_frees_the_carrier_eV": {"HSE06": 4.14, "DD-r²SCAN": 4.32, "HISS": 4.52, "r²SCAN": 3.69}, "doubts_on_the_cross_section": "In HSE06 the capture releases over three times its relaxation energy, where one vibration gives far too little, and other routes usually take over. The coupling is that of one of several orbitals of nearly the same energy, so the carrier's own may differ. An attractive centre often captures much faster through its hydrogen-like states.", "direct_multiphonon_cross_section_at_300_K_cm²": {"HSE06": "under 1e-24", "DD-r²SCAN": "under 1e-24", "HISS": "under 1e-24", "r²SCAN": "under 1e-24"}, "in_HSE06": {"coupling_eV_per_u½Å": 0.02, "coupling_taken_at": "Cu_C(-2)", "Sommerfeld_factor_at_300_K": 32.0}}, "agreement_between_methods": {"the_level_lies": {"in the gap's upper half": "HSE06, DD-r²SCAN, HISS and r²SCAN"}, "the_lower_barrier_on_the_curves_is": {"the electron's": "HSE06 and r²SCAN", "neither, within 0.05 eV or both too high": "DD-r²SCAN and HISS"}, "the_electron's_capture_is": {"inverted": "HSE06, DD-r²SCAN, HISS and r²SCAN"}, "the_hole's_capture_is": {"inverted": "HSE06, DD-r²SCAN, HISS and r²SCAN"}, "range_of_λ_among_the_hybrids_as_percent_of_its_mean": 9}, "atoms_in_HSE06": {"orbital_that_takes_the_carrier": "By Löwdin's projections at x = 0.5 and one k-point, which can make like atoms differ, it has 35% on C4 (mostly p), 24% on Cu1 (mostly d), 9% on C1 (mostly p) and 8% on C2 (mostly p), and 2% on the half of the atoms that is furthest from the defect.", "bonds_and_near_distances_that_change_most_Å_from_-1_to_-2": ["C5–Cu1 2.493 → 2.569", "C6–Cu1 2.493 → 2.568", "C7–Cu1 2.546 → 2.492", "C5–C2 1.504 → 1.477", "C6–C1 1.504 → 1.478", "C4–Cu1 1.803 → 1.782"], "columns": "atom | place at x = 0, in Å from the defect's middle | move to x = 1, in Å | moments at x = 0 and 1, in μB", "nearest_atoms": ["Cu1 | 0.00 0.00 0.00 | 0.05 0.04 0.04 | 0.64 0.41", "C1 | -0.92 -1.07 1.07 | -0.03 0.00 -0.04 | 0.10 0.03", "C2 | -0.92 1.07 -1.07 | -0.03 -0.04 0.00 | 0.10 0.04", "C3 | 1.10 -1.01 -1.01 | -0.02 0.01 0.01 | 0.26 0.20", "C4 | 1.10 1.01 1.01 | 0.05 0.02 0.02 | 0.26 0.04", "C5 | -1.71 0.03 -1.81 | -0.01 0.00 -0.01 | 0.02 0.00", "C6 | -1.71 -1.81 0.03 | -0.01 -0.01 0.00 | 0.02 0.00", "C7 | 0.10 1.80 1.80 | 0.02 0.00 0.00 | 0.03 0.02"]}, "curves_in_HSE06": {"columns": "x | Q in u½Å | the cell's energy in eV above its own minimum, of Cu_C(-1) | of Cu_C(-2). Brackets mark a point that the curve leaves out, as one charge's electrons are changing their state there or before it, and a dash one that wasn't obtained.", "points": ["-4.12 | -3.06 | 2.600 | (2.744)", "-3.03 | -2.25 | 1.401 | (1.541)", "-1.99 | -1.47 | 0.601 | (0.739)", "-0.96 | -0.71 | 0.140 | (0.280)", "0.00 | 0.00 | 0.000 | (0.141)", "0.25 | 0.19 | 0.009 | 0.089", "0.50 | 0.37 | 0.038 | 0.040", "0.75 | 0.56 | 0.085 | 0.010", "1.00 | 0.74 | 0.151 | 0.000", "1.94 | 1.44 | (0.181) | 0.145", "2.90 | 2.15 | – | 0.608", "3.85 | 2.86 | – | 1.407", "4.85 | 3.59 | – | 2.605"]}, "host_crystal": {"primitive_cell_Å": ["0.0000 1.7799 -1.7799", "-1.7799 -1.7799 0.0000", "0.0000 1.7799 1.7799"], "supercell_matrix": [[-3, 0, 3], [-3, 0, -3], [-3, -6, -3]], "nearest_image_Å": 10.7, "means_over_directions_in_r²SCAN": {"optical_permittivity": 5.78, "static_permittivity": 5.78}, "masses_of_one_band_and_valley_in_HSE06": {"electron": {"density_of_states": 0.48, "harmonic_mean": 0.37}, "hole": {"density_of_states": 0.61, "harmonic_mean": 0.33}}}, "notes_on_the_results": {"notes_with_values_in_HSE06_unless_they_name_another_method": ["In HSE06 and r²SCAN the carrier changes its orbital on the defect between the minima. The curves keep to one orbital, so barriers beyond that change are less sure."]}, "run_times": ["HSE06 relaxation and search for lower electronic states in our DFT code, 3 runs (216 atoms): 30 to 51 s each on one H200.", "HSE06 in our DFT code: both charges' relaxations, the points of both curves, and the searches for lower electronic states (216 atoms): 271 s on one H200.", "HSE06 relaxation of the perfect supercell, and band edges in the primitive cell, in our DFT code (216 atoms): 9 s on one H200.", "HSE06 electron–phonon couplings with the band edges in our DFT code (216 atoms): 152 s on one H200.", "DD-r²SCAN in our DFT code: both charges' relaxations, the points of both curves, and the searches for lower electronic states (216 atoms): 397 s on one H200.", "DD-r²SCAN relaxation of the perfect supercell, and band edges in the primitive cell, in our DFT code (216 atoms): 23 s on one H200.", "HISS in our DFT code: both charges' relaxations, the points of both curves, and the searches for lower electronic states (216 atoms): 397 s on one H200.", "HISS relaxation of the perfect supercell, and band edges in the primitive cell, in our DFT code (216 atoms): 27 s on one H200.", "r²SCAN in our DFT code: both charges' relaxations, the points of both curves, and the searches for lower electronic states (216 atoms): 923 s on 32 vCPUs (AMD EPYC).", "r²SCAN relaxation of the perfect supercell, and band edges in the primitive cell, in our DFT code (216 atoms): 22 s on 32 vCPUs (AMD EPYC)."]}